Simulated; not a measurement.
{"formula": "Ba3ZnIn3", "space_group": "C2/m", "property": "plasma frequency and Fermi velocity", "method": {"name": "r²SCAN", "program": "The DFT code and BoltzTraP2 26.3.1", "known_error": "In our tests on 28 metals, its plasma frequencies missed the measured ones by 13% in the median and were mostly too high, most of all in the magnets Fe and FeSn, at 1.7 and 2.6 times the measured."}, "notes": ["BoltzTraP2 interpolated the bands from 908 irreducible k-points. The sums over the Fermi surface are at 300 K, without spin–orbit coupling. The plasma frequency is Drude's, unscreened. All electrons are taken to have one mean free path λ, which isn't calculated. Correlations that make electrons heavier are left out."], "values": {"plasma_frequency_eV": 2.44, "rms_fermi_velocity_1e5_m_per_s": 4.01, "resistivity_times_mean_free_path_1e-16_ohm_m2": 35.8, "lowest_plasma_frequency_eV": 1.26, "highest_plasma_frequency_eV": 3.67, "resistivity_times_mean_free_path_along_best_axis_1e-16_ohm_m2": 16.8, "resistivity_times_mean_free_path_along_worst_axis_1e-16_ohm_m2": 98.8}, "structure": {"cell": {"a": 13.28, "b": 4.578, "c": 17.386, "beta": 107}, "sites": [["Ba", "4i", 0.0035, 0, 0.3911], ["Ba", "4i", 0.1163, 0, 0.9214], ["Ba", "4i", 0.2361, 0, 0.2378], ["Zn", "4i", 0.3019, 0, 0.6193], ["In", "4i", 0.3058, 0, 0.4615], ["In", "4i", 0.4025, 0, 0.921], ["In", "4i", 0.4756, 0, 0.7654]], "relaxed_in": "r²SCAN", "starting_structure": "a calculated one from the Alexandria database"}, "ground_state": {"method": "r²SCAN", "program": "dft", "energy_above_hull_meV_per_atom": 40, "magnetic_order": "none"}, "notes_on_the_results": {"notes": ["The plasma frequency is 3.67 eV along b, 1.66 at 2° from the normal to the bc plane and 1.26 at 2° from c, with a root mean square of 2.44. On their own k-mesh, these sums have 0.51 states per eV and atom at the Fermi level.", "The resistivity times λ is 16.8 × 10⁻¹⁶ Ω m² along b, 70.3 at 2° from the normal to the bc plane and 98.8 at 2° from c, with a harmonic mean of 35.8."]}, "run_times": {"this_property": ["r²SCAN single point with band energies, 7 runs (14 atoms, 108 k-points): from 17 s (bands at 43 k-points) to 1.8 min (bands at 908 k-points) on 16 vCPUs (AMD EPYC), summing to 5.8 min.", "BoltzTraP2, band interpolation and Boltzmann transport, 4 runs (14 atoms): from 3 s (9 bands, 43 irreducible k-points) to 6 s (10 bands, 908 irreducible k-points) on 4 vCPUs (AMD EPYC), summing to 16 s.", "Together these used 94 vCPU-minutes."]}}